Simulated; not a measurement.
{"formula": "PtF4", "space_group": "Fdd2", "property": "spontaneous polarisation and its reversal", "method": {"name": "r²SCAN, with a search for a non-polar structure from which the Berry phase could be followed, at 0 K", "program": "The DFT code, with our own scripts for that search"}, "notes": ["The reference was relaxed with its symmetry held, and is given with its own axes, origin and order of sites.", "References were sought only in the crystal's primitive cell. An antipolar order that needs a larger cell wasn't tried, and could lie far lower, even below the crystal.", "The values leave out spin–orbit coupling.", "The remaining notes are on the crystal's structure and ground state.", "In our tests on compounds of Rh, Ir, Pd, Pt or Au with oxygen or a halogen, the gap in r²SCAN was typically 30 to 50% narrower than HSE06's, which may itself be too wide.", "With spin–orbit coupling a gap in r²SCAN is usually too narrow, so it needn't be nearer the real one than the gap without."], "caution": "Some of these results are doubtful; see the notes after them.", "structure": {"cell": {"a": 9.288, "b": 9.568, "c": 5.732}, "sites": [["Pt", "8a", 0, 0, 0], ["F", "16b", 0.1181, 0.0857, 0.7766], ["F", "16b", 0.12, 0.0878, 0.2602]], "relaxed_in": "r²SCAN", "starting_structure": "a measured one from the Crystallography Open Database"}, "values": {"spontaneous_polarisation_μC_per_cm2": null, "switching_barrier_upper_bound_meV_per_atom": null, "polar_well_depth_upper_bound_meV_per_atom": null, "ideal_switching_field_upper_bound_MV_per_cm": null, "reference_energy_above_the_crystal_meV_per_atom": 285, "reference_structure": {"space_group": "Fddd", "origin_choice": 2, "cell": {"a": 7.35, "b": 7.726, "c": 9.729}, "sites": [["Pt", "8a", 0.125, 0.125, 0.125], ["F", "32h", 0.0698, 0.3618, 0.5066]]}}, "ground_state": {"method": "r²SCAN", "program": "dft", "energy_above_hull_meV_per_atom": 0, "magnetic_order": "none"}, "notes_on_the_results": {"notes": ["No polarisation or barrier is given. The reference is a non-polar structure halfway to the reversed crystal, but it has no gap, or one under 0.15 eV, in r²SCAN (whose gaps are usually too narrow). Routes that move the atoms far, as a large turn of a group does, or that shear the cell much, as sliding layers do, aren't tried.", "Another reference, in space group I4_1/amd, lies 295 meV per atom above the crystal. It gives no polarisation, since it has no gap, or one under 0.15 eV, in r²SCAN (whose gaps are usually too narrow).", "Another reference, in space group C2/c, lies 384 meV per atom above the crystal. It gives no polarisation, since the electrons' state and its Berry phase couldn't be followed smoothly to it.", "Another reference, in space group I-42d, lies 932 meV per atom above the crystal. It gives no polarisation, since it has no gap, or one under 0.15 eV, in r²SCAN (whose gaps are usually too narrow).", "Another reference, in space group I4_1/amd, lies 1016 meV per atom above the crystal. It gives no polarisation, since it has no gap, or one under 0.15 eV, in r²SCAN (whose gaps are usually too narrow).", "With no path to it, a reference this high says little of how firmly the crystal is polar, and no depth is given for the polar well.", "Each possible reference was also relaxed in a learned potential, PET-OMat, and where that ended far from DFT's, DFT relaxed the potential's structure too. No value here is the potential's."], "on_the_method": {"known_error": "In our tests on eight crystals a second program repeated the reference's energy within about 4 meV per atom, but those references all had sound paths to their crystals, and lay less than 200 meV per atom above them."}}, "run_times": {"this_property": ["r²SCAN relaxation, 18 runs (10 atoms): from 15 s (320 k-points, 4 steps) to 4.0 min (4×4×4 k-mesh, 23 steps) on 4 vCPUs, summing to 23 min.", "r²SCAN relaxation, 2 runs (10 atoms, 768 k-points): 8 s (3 steps) and 15 s (2 steps) on 16 vCPUs (AMD EPYC).", "r²SCAN relaxation, unconverged, 3 runs (10 atoms, 30 steps): from 2.9 min (72 k-points) to 5.5 min (80 k-points) on 4 vCPUs (Intel Xeon), summing to 12 min.", "r²SCAN single point, 2 runs (10 atoms, 720 k-points): 30 to 53 s each on 4 vCPUs (Intel Xeon).", "The learned potential PET-OMat, relaxation of the possible references (10 atoms, 5 references): 22 s on 4 vCPUs (AMD EPYC).", "r²SCAN single point with band energies, 3 runs (10 atoms, 162 k-points): from 11 s (bands at 10 k-points) to 64 s (bands at 246 k-points) on 4 vCPUs (Intel Xeon), summing to 1.8 min.", "r²SCAN single point with Berry-phase polarisation, 12 runs (10 atoms, 8×8×8 k-mesh): 91 s to 4.1 min each on 4 vCPUs (Intel Xeon), summing to 27 min.", "Together these used 4.5 vCPU-hours."]}}